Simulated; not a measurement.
{"formula": "Y2PdCu3Ge4", "space_group": "P-4m2", "property": "orbital make-up of the electronic states", "method": {"name": "r²SCAN, with Löwdin's projections of the states", "program": "our DFT code", "known_error": "In our tests on 61 crystals, our DFT code and VASP agreed within 0.05 eV on a centre and 1 point on a share nine times in ten, but another choice of orbitals often changes a share by 10 to 60% of itself, and typically moves a centre by 0.1 eV, or by 0.3 for an early metal's d and 0.7 for a metal's p."}, "notes": ["Our DFT code projects the states on free atoms' orbitals, made orthogonal by Löwdin's method, and our own script averages over energy, so counts and shares are approximate.", "A shell's centre is the mean energy of the middle 80% of its filled states, over all its element's atoms, and its marks are the means around their 10% and 90% points. Its count includes its share of the bonds, so a formally empty shell has one too.", "Energies are from the Fermi level, and states are counted down to −12 eV, or −17 for Y 4d, Ge 4s and Ge 4p. A shell may have gaps between its marks, so its centre is a mean and needn't be a level. Weight in a distant band can pull a mark far out, and the centre too.", "Densities of states are of both spins, and are converged to about 5%, except beside narrow peaks and in dips. Those at the Fermi level are averaged over about 0.1 eV, so beside a steep edge they take in its tail.", "The rest of the states lies in shells that aren't named, such as most elements' outer s, or in no orbital, as between the atoms. Most metals' empty p shells aren't projected on, so their neighbours' counts and shares take in part of that weight.", "The d shell of Y is wide enough to take in part of the neighbours' states, so its weight in the filled states and at the Fermi level can be too high."], "values": {"filled_shells": {"Y 4d": {"electrons_per_atom": 2.1, "centre_eV": -2.69, "lower_mark_eV": -8.1, "upper_mark_eV": -0.4}, "Pd 4d": {"electrons_per_atom": 9.3, "centre_eV": -3.7, "lower_mark_eV": -5.2, "upper_mark_eV": -1.7}, "Cu 3d": {"electrons_per_atom": 9.7, "centre_eV": -3.73, "lower_mark_eV": -4.8, "upper_mark_eV": -2.5}, "Ge 4s": {"electrons_per_atom": 1.4, "centre_eV": -8.99, "lower_mark_eV": -11.2, "upper_mark_eV": -2.9}, "Ge 4p": {"electrons_per_atom": 3.1, "centre_eV": -3.5, "lower_mark_eV": -6.6, "upper_mark_eV": -0.8}}, "states_at_the_fermi_level_per_eV_per_atom": 0.31, "mean_states_per_eV_per_atom_in_ranges_from_the_fermi_level": {"−1.5 to 0 eV": 0.46, "−0.3 to 0 eV": 0.37, "0 to 0.3 eV": 0.32, "0 to 1.5 eV": 0.26}, "shares_at_the_fermi_level_percent": {"Ge 4p": 38, "Y 4d": 30, "Cu 3d": 10, "Pd 4d": 9, "Ge 4s": 6, "the rest": 7}, "states_at_the_fermi_level_per_eV_per_atom_of_its_element": {"Y 4d": 0.46, "Pd 4d": 0.28, "Cu 3d": 0.11, "Ge 4s": 0.045, "Ge 4p": 0.3}}, "structure": {"cell": {"a": 4.136, "c": 10.03}, "sites": [["Y", "2g", 0, 0.5, 0.2514], ["Pd", "1a", 0, 0, 0], ["Cu", "1b", 0.5, 0.5, 0], ["Cu", "2g", 0, 0.5, 0.6298], ["Ge", "1c", 0.5, 0.5, 0.5], ["Ge", "1d", 0, 0, 0.5], ["Ge", "2g", 0, 0.5, 0.8633]], "relaxed_in": "r²SCAN", "starting_structure": "a calculated one from the Alexandria database"}, "ground_state": {"method": "r²SCAN", "program": "our DFT code", "energy_above_hull_meV_per_atom": 50, "magnetic_order": "none"}, "notes_on_the_results": {"notes": ["Within 1.5 eV of the Fermi level the density of states, per eV and atom and averaged over about 0.1 eV, is highest (0.55) at −1.25 eV. Within 1.5 eV of the Fermi level it is lowest (0.19) at +1.30 eV."]}, "run_times": {"this_property": ["Our DFT code, r²SCAN single point with density of states (10 atoms, 324 k-points, 1,792-point k-mesh for the density of states): 27 s on 16 vCPUs (AMD EPYC)."]}}